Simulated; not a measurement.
{"formula": "BaVSi2O7", "space_group": "Cmcm", "property": "effective masses", "method": {"name": "r²SCAN+U without spin–orbit coupling or phonons, as the bare bands' conductivity masses, averaged over each edge's carriers at 300 K", "program": "The DFT code and BoltzTraP2 26.3.1"}, "notes": ["A carrier's mass is the harmonic mean over directions.", "The distance to the next band is the least at one k-point, among the states within 0.1 eV of the edge.", "The moments are held in their order, which a real crystal may have lost at 300 K. Another order, even of nearly the same energy, can halve or double a heavy mass.", "Values are capped at 50 mₑ. A heavier mass is only rough, and the interpolation's noise can make it far too light.", "These masses can depend strongly on the U, and with the same U two codes differed by a quarter in one of our tests. Real carriers in such a crystal may hop as small polarons, which are left out.", "The remaining notes are on the crystal's structure and ground state.", "The crystal's relaxation began in space group Ama2 with 22 atoms in the primitive cell, and ended within 0.03 Å of the higher symmetry of space group Cmcm.", "r²SCAN+U can choose the wrong magnetic order, or give one to a crystal that really has none.", "A U can give moments to a compound with one d electron that really has none, as it does the metal SrVO₃, and VO₂, whose ions really pair."], "caution": "Some of these results are doubtful; see the notes after them.", "structure": {"cell": {"a": 5.357, "b": 15.298, "c": 7.099}, "sites": [["Ba", "4c", 0, 0.2933, 0.25], ["V", "4c", 0, 0.6047, 0.25], ["Si", "8f", 0, 0.1038, 0.5237], ["O", "4a", 0, 0, 0], ["O", "4c", 0, 0.5003, 0.25], ["O", "4c", 0, 0.869, 0.25], ["O", "16h", 0.2498, 0.1472, 0.0624]], "relaxed_in": "r²SCAN+U (U = 1 eV on V)", "starting_structure": "a calculated one from the Materials Project"}, "values": {"electron_mass_mₑ": 22, "electron_masses_by_direction_mₑ": {"along c": 15, "along a": 15, "along b": "over 50"}, "electron_density_of_states_mass_mₑ": 14, "effective_density_of_conduction_states_at_300_K_per_cm3": 1.3e+21, "distance_to_the_next_conduction_band_of_its_spin_eV": 0.0, "hole_mass_mₑ": 33, "hole_masses_by_direction_mₑ": {"along a": 13, "along c": "over 50", "along b": "over 50"}, "hole_density_of_states_mass_mₑ": 23, "effective_density_of_valence_states_at_300_K_per_cm3": 2.8e+21, "distance_to_the_next_valence_band_of_its_spin_eV": 0.0}, "ground_state": {"method": "r²SCAN+U", "program": "dft", "energy_above_hull_meV_per_atom": 0, "magnetic_order": "antiferromagnetic"}, "notes_on_the_results": {"notes": ["Electrons: 14.7 mₑ along c, 15.1 along a and over 1000 along b, with a harmonic mean of 22.2. Their density-of-states mass, with all bands and valleys, is 13.7 mₑ. At the edge's own wavevector, the next band of its spin lies 0.09 eV higher. Among the states within 0.1 eV of the edge, that vertical distance falls to zero.", "Holes: 13.1 mₑ along a, 74 along c and 1800 along b, with a harmonic mean of 33.1. Their density-of-states mass, with all bands and valleys, is 23.4 mₑ. Two bands of one spin meet at the edge.", "The magnetic cell is twice as large as the crystal's primitive cell. That folds the bands, so the next band can be the same one, brought from another wavevector."], "on_the_method": {"known_error": "We have no test on magnets or on bands as narrow as its electrons' and holes', whose masses depend strongly on the functional and the U, and whose real carriers often hop as small polarons."}}, "run_times": {"this_property": ["r²SCAN+U single point with band energies, 5 runs (44 atoms, 72 k-points, spin-polarised): from 32 s (bands at 2 k-points) to 3.1 min (bands at 320 k-points) on 16 vCPUs (AMD EPYC), summing to 8.6 min.", "BoltzTraP2, band interpolation and Boltzmann transport (44 atoms, 12 bands, 137 irreducible k-points): 4 s on 4 vCPUs (Intel Xeon).", "Together these used 2.3 vCPU-hours."]}}